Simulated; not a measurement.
{"formula": "BaSbO2Cl", "space_group": "Cmcm", "property": "surface energy and band edges", "of": {"face": "(1 1 0)", "termination": "Ba, with Cl at 0.64 Å beneath it as cut"}, "method": {"name": "r²SCAN on a slab, with HSE06 for the band edges that are marked so", "program": "dft", "known_error": "In our tests on ten faces, ionisation energies were on average 0.4 eV off in HSE06 and 0.8 in r²SCAN, and up to 1.1 and 1.7 too low (MgO), and seven faces' affinities 0.3 and 0.4 eV off on average, and up to 0.9 and 1.2; the surface energy is untested."}, "notes": ["The cut breaks 10.2 Ba–O (2.73 Å) and 5.1 Ba–Cl (3.35 Å) bonds per nm², for the two new faces together.", "The slab is bare and stoichiometric. A learned potential (PET-OMat) chose its cut and starting positions, from which r²SCAN relaxed it, with its middle held. A reconstruction may have been missed.", "The values leave out spin–orbit coupling.", "The remaining notes are on the crystal's structure and ground state.", "The gap in r²SCAN is typically 20 to 30% too narrow, by our tests."], "values": {"surface_energy_J_per_m2": 0.56, "ionisation_energy_eV": 3.89, "electron_affinity_eV": 0.56, "ionisation_energy_hse06_eV": 4.31, "electron_affinity_hse06_eV": 0.33, "tensile_surface_stress_averaged_over_directions_N_per_m": -0.3, "outer_atoms_move_out_from_slab_middle_A": {"Ba": -0.31}}, "structure": {"cell": {"a": 5.88, "b": 12.924, "c": 5.544}, "sites": [["Ba", "4c", 0, 0.1278, 0.25], ["Sb", "4c", 0, 0.4311, 0.25], ["O", "8e", 0.2837, 0, 0], ["Cl", "4c", 0, 0.7518, 0.25]], "relaxed_in": "r²SCAN", "starting_structure": "a measured one from the Crystallography Open Database", "slab": {"atoms": 40, "thickness_A": 21.4, "surface_cell": {"a": 5.54, "b": 7.1, "gamma": 90.0}}}, "ground_state": {"method": "r²SCAN", "program": "dft", "energy_above_hull_meV_per_atom": 0, "magnetic_order": "none"}, "run_times": {"this_property": ["The learned potential PET-OMat, first guess at the structure, which DFT may not use (10 atoms): 9 s on 4 vCPUs (AMD EPYC).", "The learned potential PET-OMat, screening and relaxations of candidate slabs, 3 runs (at most 128 atoms): from 42 s (1 face) to 5.2 min (13 faces) on 16 vCPUs, summing to 6.6 min.", "r²SCAN relaxation in a fixed cell, 6 runs (cell with vacuum): from 9 s (30 atoms, 9 k-points, 2 steps) to 27 s (50 atoms, 6 k-points, 5 steps) on 16 vCPUs (AMD EPYC), summing to 1.8 min.", "r²SCAN single point, 10 runs: from 8 s (10 atoms, 4×4×4 k-mesh) to 38 s (30 atoms, 8 k-points, cell with vacuum) on 4 vCPUs (Intel Xeon), summing to 3.4 min.", "r²SCAN single point, 2 runs (cell with vacuum): 18 s (40 atoms, 12 k-points) and 30 s (50 atoms, 8 k-points) on 16 vCPUs (AMD EPYC).", "r²SCAN single point with band energies, 3 runs (cell with vacuum): from 30 s (30 atoms, 16 k-points, bands at 28 k-points) to 53 s (50 atoms, 8 k-points, bands at 18 k-points) on 16 vCPUs (AMD EPYC), summing to 2.0 min.", "r²SCAN single point with band energies (10 atoms, 36 k-points, bands at 1 k-point): 7 s on 4 vCPUs (Intel Xeon).", "HSE06 single point with band energies (10 atoms, 36 k-points, bands at 3 k-points): 17 s on 16 vCPUs (AMD EPYC).", "HSE06 single point, 3 runs (cell with vacuum): from 19 s (20 atoms, 9 k-points) to 53 s (30 atoms, 6 k-points) on 16 vCPUs (AMD EPYC), summing to 2.1 min.", "Together these used 3.9 vCPU-hours.", "These runs were for 3 cuts of its faces together."]}}